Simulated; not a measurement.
{"formula": "Y2Cu2Ga", "space_group": "Immm", "property": "optical response and colour of a metal", "method": {"name": "r²SCAN", "program": "dft", "known_error": "In our tests on 21 metals, its reflectance near 633 nm missed the measured one by 4 percentage points in the median, but by 19 to 28 in copper, TiN and AuAl₂, and in an earlier test by 38 in VN."}, "notes": ["The spectrum is that of independent particles, without local fields or spin–orbit coupling. The free electrons' damping isn't calculated, but taken as 0.1 eV. The transitions between bands are smeared by 0.1 eV, and their lifetimes, which would smooth peaks and dips, are left out.", "A reflectance is a flat surface's at normal incidence, and the colour is that of its mirror reflection in daylight. They and ε are means over polarisations. The film is free-standing and has that mean ε, and the sunlight is AM1.5G. The sphere is far smaller than the wavelength, and a value for a range is a mean over photon energy.", "r²SCAN puts the filled d bands of Cu too high, so any transitions from them begin too low, in a true metal by some tenths of an eV. These are the figures of the magnetic order that is given, and can change much with that order. The plasma energy and colour can be far off if the moments are false.", "The lowest plasmon is taken as the first energy at which ε₁ rises through zero with an ε₂ under 2, or under 5 if that zero is sharp. The strongest peak of energy loss can lie far higher. Over 8 eV ε₁ often grazes zero, so the plasmon can be many eV wide, and another zero could have counted. Its energy hasn't been tested against measurement."], "caution": "The crystal's structure or ground state is in some doubt; see the notes after the results.", "structure": {"cell": {"a": 4.186, "b": 5.429, "c": 8.605}, "sites": [["Y", "4i", 0, 0, 0.3001], ["Cu", "4g", 0, 0.2675, 0], ["Ga", "2b", 0, 0.5, 0.5]], "relaxed_in": "r²SCAN", "starting_structure": "a calculated one from the Alexandria database"}, "values": {"unscreened_plasma_energy_of_free_electrons_eV": 4.02, "least_unscreened_plasma_energy_over_polarisations_eV": 3.3, "polarisation_of_plasmon_and_onset": "along a", "lowest_plasmon_eV": 13.5, "interband_onset_eV": null, "reflectance_percent": {"450 nm": 44, "550 nm": 62, "633 nm": 64, "650 nm": 65}, "permittivity_at_633_nm": {"ε1": -10, "ε2": 16}, "interband_ε2": {"0.5 eV": 49, "0.75 eV": 39, "1 eV": 42, "1.25 eV": 33, "1.5 eV": 27, "2 eV": 15, "3 eV": 5.5, "5 eV": 8.1}, "plasmonic_quality_−ε1/ε2_at_633_nm": 0.63, "colour_CIELAB": {"L*": 82, "a*": -3, "b*": 16, "C*": 16}, "sunlight_absorbed_by_an_opaque_piece_percent": 38, "daylight_through_a_10_nm_film_percent": 34, "width_of_hyperbolic_range_eV": 0.0, "absorption_of_a_small_sphere_in_water_um2_per_um3": {"400 to 700 nm": 27, "700 to 1350 nm": 4.6}, "mean_interband_ε2_from_800_to_2500_nm": 37}, "ground_state": {"method": "r²SCAN", "program": "dft", "energy_above_hull_meV_per_atom": 38, "magnetic_order": "ferromagnetic", "kind_of_order_is_decided_in_this_method": false}, "notes_on_the_results": {"notes": ["The free electrons' plasma energy is 4.02 eV (4.5 along a, 4.2 along b and 3.3 along c). The plasmon is given for light polarised along a, where the crystal conducts best. That polarisation's ε₁ first rises through zero at 2.69 eV, but with an ε₂ of 4.0 that is too damped to count as a plasmon. With such a loss a zero counts only if its width is under a fifth of its energy, and this one's width is 0.59 eV. The lowest zero that is sharp, or has little loss, is the plasmon at 13.50 eV.", "Up to 8 eV, the mean ε₂ of the transitions between bands has a local peak of 10 at 3.8 eV. For light polarised along a, the ε₂ of the transitions between bands is already over 1 at 0.3 eV, the lowest energy that is looked at, so no onset is given. A clear window, in which it stays under 1 just above the plasmon, is looked for only where the plasmon lies under 5 eV.", "At 633 nm, by axis, ε is −8.7 + 11i along a, −16 + 21i along b and −5.7 + 15i along c. Depending on the polarisation, it reflects 64% along a, 71% along b and 58% along c, a contrast of 13 points.", "Between 0.5 and 5 eV, a small sphere of it in water absorbs with its most prominent peak at 2.88 eV, where its cross-section for each volume is 37 μm² per μm³ and ε is −1.1 + 5.6i for the polarisation that absorbs most. By 5 eV that cross-section has risen further, to 63. The sphere's plasmon needs ε₁ near −3.5 and a small ε₂.", "From 2.69 eV to 4.51 eV, ε₁ is negative for one polarisation and positive for another, and that is the widest of several such stretches. But to count as hyperbolic it has to be larger in size than ε₂ in both, and no such range is 0.05 eV wide. Within that stretch it comes nearest at 2.98 eV, where ε is 3.7 + 4.9i along a, −4.8 + 6.4i along b and 0.09 + 5.2i along c.", "The remaining notes are on the crystal's structure and ground state.", "The magnetic order is undecided, since a rougher run with opposed spins, which are slight within the atomic spheres, ended near or below parallel spins and wasn't followed up. DFT often gives a metal weak moments that the real one lacks, so this one's may not be real."]}, "run_times": {"this_property": ["r²SCAN single point with independent-particle optics (5 atoms, 864 k-points, 78 bands, k·p interpolation between the k-points, spin-polarised): 2.5 min on 4 vCPUs (Intel Xeon)."]}}